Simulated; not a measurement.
{"formula": "La6RuAg5", "space_group": "Cmmm", "property": "plasma frequency and Fermi velocity", "method": {"name": "r²SCAN", "program": "The DFT code and BoltzTraP2 26.3.1", "known_error": "In our tests on 28 metals, its plasma frequencies missed the measured ones by 13% in the median and were mostly too high, most of all in the magnets Fe and FeSn, at 1.7 and 2.6 times the measured."}, "notes": ["BoltzTraP2 interpolated the bands from 15334 irreducible k-points. The sums over the Fermi surface are at 300 K, without spin–orbit coupling. The plasma frequency is Drude's, unscreened. All electrons are taken to have one mean free path λ, which isn't calculated. Correlations that make electrons heavier are left out."], "values": {"plasma_frequency_eV": 3.57, "rms_fermi_velocity_1e5_m_per_s": 3.76, "resistivity_times_mean_free_path_1e-16_ohm_m2": 15.5, "lowest_plasma_frequency_eV": 3.3, "highest_plasma_frequency_eV": 3.87, "resistivity_times_mean_free_path_along_best_axis_1e-16_ohm_m2": 13.3, "resistivity_times_mean_free_path_along_worst_axis_1e-16_ohm_m2": 18.0}, "structure": {"cell": {"a": 5.29, "b": 15.972, "c": 7.583}, "sites": [["La", "4k", 0, 0, 0.2288], ["La", "8n", 0, 0.3462, 0.24], ["Ru", "2b", 0.5, 0, 0], ["Ag", "2c", 0.5, 0, 0.5], ["Ag", "4i", 0, 0.1836, 0], ["Ag", "4j", 0, 0.1711, 0.5]], "relaxed_in": "r²SCAN", "starting_structure": "a calculated one from the Alexandria database"}, "ground_state": {"method": "r²SCAN", "program": "dft", "energy_above_hull_meV_per_atom": 34, "magnetic_order": "none"}, "notes_on_the_results": {"notes": ["The plasma frequency is 3.87 eV along a, 3.52 along b and 3.30 along c, with a root mean square of 3.57. On their own k-mesh, these sums have 0.92 states per eV and atom at the Fermi level.", "The resistivity times λ is 13.3 × 10⁻¹⁶ Ω m² along a, 15.8 along b and 18.0 along c, with a harmonic mean of 15.5."]}, "run_times": {"this_property": ["r²SCAN single point with band energies, 37 runs (12 atoms, 144 k-points): from 15 s (bands at 50 k-points) to 66 s (bands at 902 k-points) on 16 vCPUs (AMD EPYC), summing to 30 min.", "BoltzTraP2, band interpolation and Boltzmann transport, 5 runs (12 atoms, 10 bands): from 3 s (50 irreducible k-points) to 23 s (1,881 irreducible k-points) on 4 vCPUs (AMD EPYC), summing to 41 s.", "BoltzTraP2, band interpolation and Boltzmann transport, 2 runs (12 atoms, 10 bands): 2.4 min (5,484 irreducible k-points) and 16 min (15,334 irreducible k-points) on 32 vCPUs (AMD EPYC).", "Together these used 18 vCPU-hours."]}}